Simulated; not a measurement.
{"formula": "ScAlF6", "space_group": "Fm-3m", "property": "phonon spectrum", "method": {"name": "harmonic phonons by finite displacements in r²SCAN", "program": "Our DFT code for the forces and phonopy 4.13 for the interpolation, with our own scripts for the force constants and sums", "known_error": "In our tests of r²SCAN, 11 of 136 crystals with a measured structure had an imaginary mode, and in 7 crystals whose lowest mode was at 20i to 73i cm⁻¹, VASP's lay within 9 cm⁻¹ of it."}, "notes": ["The force constants are from frozen waves at 8 distinct wavevectors, on a superlattice that is at least 21 Å across.", "The LO–TO splitting is from Born charges and ε∞ found by perturbation theory in our DFT code with r²SCAN.", "The optical frequencies at Γ are without the shift of the longitudinal modes.", "The zone's boundary is listed only where a wave doubles the cell.", "The dispersion's lines are in the reciprocal axes of the conventional cell, and run from Γ up to the wave that doubles the primitive cell. A point with * is interpolated, which is least sure for the lowest branches, and can make a real mode imaginary. At ζ = 0 the longitudinal modes have their shift for that direction.", "A negative frequency is an imaginary one.", "The remaining notes are on the crystal's structure and ground state.", "The gap of a halide in r²SCAN is typically 25 to 35% too narrow, by our tests."], "caution": "Some of these results are doubtful; see the notes after them.", "values": {"has_imaginary_modes": true, "most_imaginary_frequency_cm-1": -36, "most_imaginary_at": "Γ", "highest_frequency_cm-1": 751, "optical_frequencies_at_gamma_cm-1": [-36, -36, -36, 193, 193, 193, 261, 261, 261, 313, 313, 313, 478, 478, 481, 481, 481, 584, 584, 584, 686], "highest_longitudinal_frequency_at_gamma_cm-1": 751, "frequencies_at_zone_boundary_cm-1": {"X": [-36, 86, 86, 156, 163, 163, 198, 210, 210, 231, 243, 243, 264, 264, 317, 479, 501, 501, 536, 583, 583, 585, 606, 660], "L": [92, 98, 98, 145, 145, 168, 222, 231, 231, 265, 267, 267, 302, 302, 352, 416, 416, 447, 486, 486, 591, 591, 701, 742]}, "dispersion_cm-1": {"(ζ, 0, 0)": {"ζ = 0": [-36, -36, -36, 0, 0, 0, 193, 193, 193, 261, 261, 313, 313, 313, 344, 478, 478, 481, 481, 481, 584, 584, 686, 751], "ζ = 1/4*": [-36, 36, 36, 40, 40, 106, 193, 195, 195, 260, 260, 307, 307, 313, 341, 449, 478, 485, 485, 495, 584, 584, 687, 744], "ζ = 1/2": [-36, 63, 63, 97, 97, 181, 195, 201, 201, 254, 254, 293, 293, 303, 315, 439, 478, 491, 491, 517, 583, 583, 684, 715], "ζ = 3/4*": [-35, 80, 80, 142, 142, 193, 197, 209, 209, 238, 245, 245, 275, 275, 316, 479, 494, 498, 498, 546, 582, 582, 663, 670], "ζ = 1": [-36, 86, 86, 156, 163, 163, 198, 210, 210, 231, 243, 243, 264, 264, 317, 479, 501, 501, 536, 583, 583, 585, 606, 660]}, "(ζ, ζ, 0)": {"ζ = 0": [-36, -36, -36, 0, 0, 0, 193, 193, 193, 261, 261, 313, 313, 313, 344, 478, 478, 481, 481, 481, 584, 584, 686, 751], "ζ = 1/4*": [32, 45, 52, 60, 97, 120, 188, 197, 204, 259, 274, 300, 307, 309, 345, 441, 455, 488, 488, 490, 585, 587, 690, 744], "ζ = 1/2": [89, 96, 98, 105, 148, 186, 188, 205, 228, 248, 270, 287, 291, 296, 330, 416, 440, 486, 502, 505, 583, 591, 687, 723], "ζ = 3/4*": [59, 127, 136, 137, 148, 152, 203, 207, 208, 236, 254, 272, 274, 277, 306, 455, 476, 493, 526, 531, 584, 587, 662, 681], "ζ = 1": [-36, 86, 86, 156, 163, 163, 198, 210, 210, 231, 243, 243, 264, 264, 317, 479, 501, 501, 536, 583, 583, 585, 606, 660]}, "(ζ, ζ, ζ)": {"ζ = 0": [-36, -36, -36, 0, 0, 0, 193, 193, 193, 261, 261, 313, 313, 313, 344, 478, 478, 481, 481, 481, 584, 584, 686, 751], "ζ = 1/8*": [-13, 15, 15, 55, 55, 71, 190, 196, 196, 264, 264, 310, 310, 310, 345, 463, 463, 476, 489, 489, 585, 585, 688, 749], "ζ = 1/4": [53, 63, 63, 102, 102, 136, 183, 205, 205, 273, 273, 301, 302, 302, 348, 443, 443, 464, 490, 490, 588, 588, 693, 747], "ζ = 3/8*": [81, 89, 89, 135, 135, 173, 191, 219, 219, 275, 275, 283, 299, 299, 350, 424, 424, 452, 487, 487, 590, 590, 698, 743], "ζ = 1/2": [92, 98, 98, 145, 145, 168, 222, 231, 231, 265, 267, 267, 302, 302, 352, 416, 416, 447, 486, 486, 591, 591, 701, 742]}}, "density_of_states": {"bin_width_cm-1": 40, "percent_of_modes": [1, 3, 9, 8, 8, 9, 12, 11, 2, 0, 3, 6, 10, 2, 8, 0, 2, 4, 2], "percent_imaginary": 0.6}, "mean_frequency_cm-1": null, "zero_point_energy_meV_per_atom": null, "vibrational_entropy_J_per_K_mol_atoms": null, "isochoric_heat_capacity_J_per_K_mol_atoms": null}, "structure": {"cell": {"a": 7.626}, "sites": [["Sc", "4a", 0, 0, 0], ["Al", "4b", 0.5, 0.5, 0.5], ["F", "24e", 0.2636, 0, 0]], "relaxed_in": "r²SCAN", "starting_structure": "a calculated one, made by putting other elements into a structure from the Materials Project or the Crystallography Open Database and relaxing it with the learned potential PET-OMat"}, "ground_state": {"method": "r²SCAN", "program": "our DFT code", "energy_above_hull_meV_per_atom": 0, "magnetic_order": "none"}, "notes_on_the_results": {"notes": ["There are imaginary modes at 3 of the 8 wavevectors that were calculated. The lowest calculated mode is 36i cm⁻¹ at Γ. It has 100% of its kinetic energy on F. F moves furthest. So the crystal would distort at 0 K, unless zero-point motion prevents it. Heat can make such a structure stable, which harmonic phonons can't show.", "The sums over the modes don't count as values, since they need every mode to be real. With every imaginary mode, which is 0.6% of all, taken as a real one of the same size, the sums over the zone give a mean frequency of 331 cm⁻¹, a zero-point energy of 61.6 meV per atom, and at 298 K an entropy of 21.4 and a heat capacity of 19.7 J/(K·mol of atoms). The lowest gap in the spectrum runs from 352 to 415 cm⁻¹."]}, "run_times": {"this_property": ["Our DFT code, r²SCAN single point, 5 runs (8 atoms, 256 k-points): 7 to 25 s each on 4 vCPUs (AMD EPYC), summing to 1.7 min.", "Our DFT code, r²SCAN single point, 27 runs: from 12 s (16 atoms, 128 k-points) to 31 s (32 atoms, 64 k-points) on 16 vCPUs (AMD EPYC), summing to 9.8 min.", "Our DFT code, r²SCAN DFPT permittivity and Born charges with their ground state (8 atoms, 5×5×5 k-mesh, further k-points of its own for the field's response): 14 s on 4 vCPUs (AMD EPYC).", "phonopy, phonon spectrum and thermal properties from given force constants (8 atoms): 3 s on 4 vCPUs (AMD EPYC).", "phonopy, phonon density of states from given force constants (8 atoms): 3 s on 4 vCPUs (Intel Xeon).", "phonopy, phonon dispersion from given force constants (8 atoms): 2 s on 4 vCPUs (AMD EPYC).", "Together these used 2.7 vCPU-hours."]}}